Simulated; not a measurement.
{"formula": "SnAs2", "space_group": "Pbam", "property": "Mössbauer parameters", "of": {"nucleus": "119Sn"}, "method": {"name": "r²SCAN+rVV10", "program": "dft", "known_error": "In our tests its isomer shifts missed 27 measured ones by 0.12 mm/s on average, and its splittings were typically a quarter off, and too large for tin(II)."}, "notes": ["The parameters are for atoms at rest. Velocities are for the γ ray of 23.87 keV. The splitting has the sign of eQVzz, for the excited level's tabulated quadrupole moment Q of −132 mb (Stone, IAEA, INDC(NDS)-0833, 2021). A site's number counts its element's sites in the structure's order.", "The isomer shift is against CaSnO₃ or SnO₂, from the density at the nucleus by a straight line that is fitted to the measured shifts of 27 sites. How well it ranks similar crystals hasn't been tested.", "Spin–orbit coupling is left out, which can move the gradients at and beside Sn. In our tests it moved some heavy elements' by next to nothing, and Bi's in Bi₂Se₃ by over half."], "caution": "The crystal's structure or ground state is in some doubt; see the notes after the results.", "values": {"sites": {"Sn1": {"isomer_shift_mm_per_s": 1.88, "quadrupole_splitting_mm_per_s": 0.25, "Vzz_1e21_V_per_m2": -2.93, "asymmetry": 0.32, "Vzz_axis": "at 49° to its shortest bond (to As)"}, "Sn2": {"isomer_shift_mm_per_s": 1.93, "quadrupole_splitting_mm_per_s": -0.02, "Vzz_1e21_V_per_m2": 0.22, "asymmetry": 0.37, "Vzz_axis": "at 53° to its shortest bond (to As)"}}, "mean_isomer_shift_mm_per_s": 1.91}, "structure": {"cell": {"a": 10.668, "b": 15.559, "c": 3.919}, "sites": [["Sn", "4g", 0.0706, 0.1328, 0], ["Sn", "4h", 0.2165, 0.771, 0.5], ["As", "4g", 0.1246, 0.297, 0], ["As", "4g", 0.2196, 0.5413, 0], ["As", "4h", 0.0783, 0.9112, 0.5], ["As", "4h", 0.1091, 0.6131, 0.5]], "relaxed_in": "r²SCAN+rVV10", "starting_structure": "a guess, made by putting other elements into another crystal's structure, and relaxing or resizing it with learned potentials"}, "ground_state": {"method": "r²SCAN+rVV10", "program": "dft", "energy_above_hull_meV_per_atom": 18, "magnetic_order": "none"}, "notes_on_the_results": {"notes": ["By Löwdin's projections, Sn1's valence shell holds 1.34 s and 2.28 p electrons, of which the p orbital along the axis of Vzz holds 0.77 electrons, and the two across it 0.76 each on average; Sn2's valence shell holds 1.36 s and 2.28 p electrons, of which the p orbital along the axis of Vzz holds 0.77 electrons, and the two across it 0.75 each on average. These counts move charge from anions to cations, so they compare only between sites with like neighbours, and to about 0.03 electron. In our tests an imbalance of under 0.2 electron followed the gradient poorly. In a few test crystals an s electron was worth about +3.6 mm/s of shift, and a p electron −0.4.", "The remaining notes are on the crystal's structure and ground state.", "At its size, the gap in r²SCAN+rVV10 is typically 20 to 40% too narrow, by our tests, and can be under half the real one."]}, "run_times": {"this_property": ["r²SCAN+rVV10 single point with electric field gradients (24 atoms, 60 k-points): 34 s on 16 vCPUs (Intel Xeon).", "r²SCAN+rVV10 single point (24 atoms, 60 k-points): 43 s on 16 vCPUs (Intel Xeon).", "Together these used 21 vCPU-minutes."]}}